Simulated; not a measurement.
{"formula": "NaBa4B3N6", "space_group": "Im-3m", "property": "Bader charges", "method": {"name": "r²SCAN, with Bader's analysis of the density", "program": "our DFT code", "known_error": "In our tests on over 100 crystals, our DFT code's and VASP's mean charges of an element differed by 0.01 e in the median, and by about 0.3 e at most, in perchlorates, where our DFT code's match a calculation with all the electrons."}, "notes": ["A Bader charge is not an oxidation state: in a salt it's usually smaller, and in an alloy it also counts how the atoms share the space.", "Our own script averages the atoms' charges, and gives any maximum of the density on a bond between two like atoms of a non-metal or metalloid to those atoms.", "The remaining notes are on the crystal's structure and ground state.", "The gap in r²SCAN is typically 20 to 30% too narrow, by our tests."], "values": {"mean_charges_e": {"Na": 0.87, "Ba": 1.5, "B": 2.07, "N": -2.18}, "mean_basin_volumes_Å3": {"Na": 8.4, "Ba": 25.2, "B": 4.0, "N": 21.1}}, "structure": {"cell": {"a": 7.913}, "sites": [["Na", "2a", 0, 0, 0], ["Ba", "8c", 0.25, 0.25, 0.25], ["B", "6b", 0, 0.5, 0.5], ["N", "12e", 0.3297, 0, 0]], "relaxed_in": "r²SCAN", "starting_structure": "a measured one from the Crystallography Open Database"}, "ground_state": {"method": "r²SCAN", "program": "our DFT code", "energy_above_hull_meV_per_atom": 0, "magnetic_order": "none"}, "run_times": {"this_property": ["Our DFT code, r²SCAN single point with Bader charges (14 atoms, 6×6×6 k-mesh): 9 s on 4 vCPUs (AMD EPYC)."]}}